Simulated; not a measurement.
{"formula": "CdGaSbO5", "space_group": "C2/c", "property": "Bader charges", "method": {"name": "r²SCAN, with Bader's analysis of the density", "program": "our DFT code", "known_error": "In our tests on over 100 crystals, our DFT code's and VASP's mean charges of an element differed by 0.01 e in the median, and by about 0.3 e at most, in perchlorates, where our DFT code's match a calculation with all the electrons."}, "notes": ["A Bader charge is not an oxidation state: in a salt it's usually smaller, and in an alloy it also counts how the atoms share the space.", "Our own script averages the atoms' charges, and gives any maximum of the density on a bond between two like atoms of a non-metal or metalloid to those atoms.", "The values leave out spin–orbit coupling.", "The remaining notes are on the crystal's structure and ground state.", "The gap of an oxide of Zn, Cd, In or tetravalent Sn in r²SCAN is often half the real one."], "values": {"mean_charges_e": {"Cd": 1.39, "Ga": 1.96, "Sb": 3.12, "O": -1.29}, "mean_basin_volumes_Å3": {"Cd": 15.2, "Ga": 8.6, "Sb": 8.8, "O": 13.5}}, "structure": {"cell": {"a": 6.619, "b": 9.046, "c": 7.338, "beta": 114.31}, "sites": [["Cd", "4e", 0, 0.3361, 0.25], ["Ga", "4e", 0, 0.6862, 0.25], ["Sb", "4a", 0, 0, 0], ["O", "4e", 0, 0.0839, 0.25], ["O", "8f", 0.1177, 0.1972, 0.6147], ["O", "8f", 0.1886, 0.446, 0.9275]], "relaxed_in": "r²SCAN", "starting_structure": "a calculated one from the Alexandria database"}, "ground_state": {"method": "r²SCAN", "program": "our DFT code", "energy_above_hull_meV_per_atom": 21, "magnetic_order": "none"}, "run_times": {"this_property": ["Our DFT code, r²SCAN single point with Bader charges (16 atoms, 192 k-points): 14 s on 16 vCPUs (Intel Xeon)."]}}